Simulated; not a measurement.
{"formula": "LiTlHfF6", "space_group": "P-31c", "property": "electric field gradients and quadrupole couplings", "method": {"name": "r²SCAN", "program": "dft", "known_error": "In our tests on 74 crystals, 83 quadrupole couplings of various elements lay typically 10% from the measured ones, and within 25% four times in five, though small ones can be far off."}, "notes": ["The gradients are for atoms at rest. Vzz is the tensor's principal value of largest size. A coupling is the size of eQVzz/h, for the isotope's tabulated quadrupole moment Q (Stone, IAEA, INDC(NDS)-0833, 2021).", "Spin–orbit coupling is left out, which can move the gradients at and beside Tl and Hf. In our tests it moved some heavy elements' by next to nothing, and Bi's in Bi₂Se₃ by over half.", "We haven't compared a gradient at Tl with measurement, so the known error doesn't cover it.", "The remaining notes are on the crystal's structure and ground state.", "The gap of a halide in r²SCAN is typically 25 to 35% too narrow, by our tests.", "With spin–orbit coupling a gap in r²SCAN is usually too narrow, so it needn't be nearer the real one than the gap without."], "structure": {"cell": {"a": 5.395, "c": 12.102}, "sites": [["Li", "2c", "1/3", "2/3", 0.25], ["Tl", "2b", 0, 0, 0], ["Hf", "2d", "2/3", "1/3", 0.25], ["F", "12i", 0.005, 0.3851, 0.6572]], "relaxed_in": "r²SCAN", "starting_structure": "a calculated one from the Alexandria database"}, "values": {"sites": {"Li": {"Vzz_1e21_V_per_m2": -0.061, "asymmetry": 0.0, "Vzz_axis": "along c", "isotope": "7Li", "quadrupole_coupling_size_MHz": 0.059, "highest_NQR_line_MHz": 0.029}, "Tl": {"Vzz_1e21_V_per_m2": -5.46, "asymmetry": 0.0}, "Hf": {"Vzz_1e21_V_per_m2": 4.28, "asymmetry": 0.0, "isotope": "177Hf", "quadrupole_coupling_size_MHz": 349, "highest_NQR_line_MHz": 74.7}, "F": {"Vzz_1e21_V_per_m2": 2.58, "asymmetry": 0.31}}}, "ground_state": {"method": "r²SCAN", "program": "dft", "energy_above_hull_meV_per_atom": 37, "magnetic_order": "none"}, "run_times": {"this_property": ["r²SCAN single point with electric field gradients (18 atoms, 147 k-points): 6 s on 4 vCPUs (AMD EPYC)."]}}